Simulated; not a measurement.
{"formula": "Li2PbUO6", "space_group": "R3", "property": "effective masses", "method": {"name": "r²SCAN without spin–orbit coupling or phonons, as the bare bands' conductivity masses, averaged over each edge's carriers at 300 K", "program": "The DFT code and BoltzTraP2 26.3.1", "known_error": "We have no test on f bands, whose masses depend strongly on the functional."}, "notes": ["A carrier's mass is the harmonic mean over directions.", "The distance to the next band is the least at one k-point, among the states within 0.1 eV of the edge.", "In reality an actinide's 5f bands are much changed by spin–orbit coupling and by correlation, which are left out, so the figures for any edge that is made of them are only a rough guide.", "Coordinates of k are in the reciprocal axes of the conventional cell.", "The remaining notes are on the crystal's structure and ground state.", "Where empty 5f levels set the gap, that in r²SCAN can be far narrower than a hybrid functional's, and we haven't tested it against measurement.", "With spin–orbit coupling a gap in r²SCAN is usually too narrow, so it needn't be nearer the real one than the gap without."], "structure": {"cell": {"a": 5.358, "c": 14.667}, "sites": [["Li", "3a", 0, 0, 0], ["Li", "3a", 0, 0, 0.493], ["Pb", "3a", 0, 0, 0.2166], ["U", "3a", 0, 0, 0.7145], ["O", "9b", 0.0245, 0.6838, 0.789], ["O", "9b", 0.0299, 0.3564, 0.2936]], "relaxed_in": "r²SCAN", "starting_structure": "a calculated one from the Alexandria database"}, "values": {"electron_mass_mₑ": 1.5, "electron_masses_by_direction_mₑ": {"in the ab plane": 2.3, "along c": 0.92}, "electron_density_of_states_mass_mₑ": 1.7, "effective_density_of_conduction_states_at_300_K_per_cm3": 5.5e+19, "conduction_bottom_at": "zone-boundary point k = (0, 0, 1.5)", "distance_to_the_next_conduction_band_eV": 0.31, "hole_mass_mₑ": 1.5, "hole_masses_by_direction_mₑ": {"in the ab plane": 1.6, "along c": 1.2}, "hole_density_of_states_mass_mₑ": 4.4, "effective_density_of_valence_states_at_300_K_per_cm3": 2.3e+20, "valence_top_at": "zone-boundary point k = (0.5, 0, 0.5)", "distance_to_the_next_valence_band_eV": 0.28}, "ground_state": {"method": "r²SCAN", "program": "dft", "energy_above_hull_meV_per_atom": 40, "magnetic_order": "none"}, "run_times": {"this_property": ["r²SCAN single point with band energies (10 atoms, 98 k-points, bands at 78 k-points): 17 s on 4 vCPUs (Intel Xeon).", "r²SCAN single point with band energies, 4 runs (10 atoms, 98 k-points): from 8 s to 15 s (both of those: bands at 320 k-points) on 16 vCPUs (Intel Xeon), summing to 48 s.", "BoltzTraP2, band interpolation and Boltzmann transport (10 atoms, 4 bands, 592 irreducible k-points): 9 s on 4 vCPUs (Intel Xeon).", "Together these used 15 vCPU-minutes."]}}